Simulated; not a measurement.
{"formula": "HfZr3", "space_group": "P6_3/mmc", "property": "orbital make-up of the electronic states", "method": {"name": "r²SCAN, with Löwdin's projections of the states", "program": "our DFT code", "known_error": "In our tests on 61 crystals, our DFT code and VASP agreed within 0.05 eV on a centre and 1 point on a share nine times in ten, but another choice of orbitals often changes a share by 10 to 60% of itself, and typically moves a centre by 0.1 eV, or by 0.3 for an early metal's d and 0.7 for a metal's p."}, "notes": ["Our DFT code projects the states on free atoms' orbitals, made orthogonal by Löwdin's method, and our own script averages over energy, so counts and shares are approximate.", "A shell's centre is the mean energy of the middle 80% of its filled states, over all its element's atoms, and its marks are the means around their 10% and 90% points. Its count includes its share of the bonds, so a formally empty shell has one too.", "Energies are from the Fermi level, and states are counted down to −17 eV. A shell may have gaps between its marks, so its centre is a mean and needn't be a level. Weight in a distant band can pull a mark far out, and the centre too.", "Densities of states are of both spins, and are converged to about 5%, except beside narrow peaks and in dips. Those at the Fermi level are averaged over about 0.1 eV, so beside a steep edge they take in its tail.", "The rest of the states lies in shells that aren't named, such as most elements' outer s, or in no orbital, as between the atoms. Most metals' empty p shells aren't projected on, so their neighbours' counts and shares take in part of that weight.", "These states are calculated without spin–orbit coupling, which would split Hf 5d."], "structure": {"cell": {"a": 6.471, "c": 5.125}, "sites": [["Hf", "2c", "1/3", "2/3", 0.25], ["Zr", "6h", 0.8327, 0.6654, 0.25]], "relaxed_in": "r²SCAN", "starting_structure": "a calculated one from the Materials Project"}, "values": {"filled_shells": {"Hf 5d": {"electrons_per_atom": 2.9, "centre_eV": -1.62, "lower_mark_eV": -2.9, "upper_mark_eV": -0.5}, "Zr 4d": {"electrons_per_atom": 3.1, "centre_eV": -1.61, "lower_mark_eV": -3.0, "upper_mark_eV": -0.5}}, "states_at_the_fermi_level_per_eV_per_atom": 0.7, "mean_states_per_eV_per_atom_in_ranges_from_the_fermi_level": {"−1.5 to 0 eV": 1.11, "−0.3 to 0 eV": 0.63, "0 to 0.3 eV": 1.19, "0 to 1.5 eV": 1.57}, "shares_at_the_fermi_level_percent": {"Zr 4d": 68, "Hf 5d": 21, "the rest": 11}, "states_at_the_fermi_level_per_eV_per_atom_of_its_element": {"Hf 5d": 0.59, "Zr 4d": 0.63}}, "ground_state": {"method": "r²SCAN", "program": "our DFT code", "energy_above_hull_meV_per_atom": 34, "magnetic_order": "none"}, "notes_on_the_results": {"notes": ["Within 1.5 eV of the Fermi level the density of states, per eV and atom and averaged over about 0.1 eV, is highest (1.77) at +1.45 eV. Within 1.5 eV of the Fermi level it is lowest (0.54) at −0.40 eV."]}, "run_times": {"this_property": ["Our DFT code, r²SCAN single point with density of states (8 atoms, 7×7×7 k-mesh, 1,872-point k-mesh for the density of states): 45 s on 4 vCPUs (AMD EPYC)."]}}